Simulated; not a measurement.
{"formula": "RbCuH2F8", "space_group": "C2/m", "property": "electric field gradients and quadrupole couplings", "method": {"name": "r²SCAN", "program": "dft", "known_error": "In our tests on 74 crystals, 83 quadrupole couplings of various elements lay typically 10% from the measured ones, and within 25% four times in five, though small ones can be far off."}, "notes": ["The gradients are for atoms at rest. Vzz is the tensor's principal value of largest size. A coupling is the size of eQVzz/h, for the isotope's tabulated quadrupole moment Q (Stone, IAEA, INDC(NDS)-0833, 2021). A site's number counts its element's sites in the structure's order.", "Our tests had no ²H.", "The remaining notes are on the crystal's structure and ground state.", "In our tests on oxides and fluorides of Cu or Ag that is beyond divalent, the gap in r²SCAN was typically 45 to 65% narrower than HSE06's, which may itself be too wide."], "caution": "Some of these results are doubtful; see the notes after them.", "structure": {"cell": {"a": 8.447, "b": 5.267, "c": 7.757, "beta": 102.82}, "sites": [["Rb", "2a", 0, 0, 0], ["Cu", "2c", 0, 0, 0.5], ["H", "4i", 0.2895, 0, 0.7547], ["F", "4i", 0.2143, 0, 0.5487], ["F", "4i", 0.3222, 0, 0.8807], ["F", "8j", -0.0041, 0.2337, 0.337]], "relaxed_in": "r²SCAN", "starting_structure": "a calculated one from the Alexandria database"}, "values": {"sites": {"Rb": {"Vzz_1e21_V_per_m2": 3.63, "asymmetry": 0.9, "isotope": "87Rb", "quadrupole_coupling_size_MHz": 11.7, "highest_NQR_line_MHz": 6.6}, "Cu": {"Vzz_1e21_V_per_m2": 1.07, "asymmetry": 0.62, "Vzz_axis": "at 78° to its shortest bond (to F)", "isotope": "63Cu", "quadrupole_coupling_size_MHz": 5.71, "highest_NQR_line_MHz": 3.03}, "H": {"Vzz_1e21_V_per_m2": 3.45, "asymmetry": 0.01, "isotope": "2H", "quadrupole_coupling_size_MHz": 0.239, "highest_NQR_line_MHz": 0.179}, "F1": {"Vzz_1e21_V_per_m2": 30.1, "asymmetry": 0.21}, "F2": {"Vzz_1e21_V_per_m2": 21.1, "asymmetry": 0.0}, "F3": {"Vzz_1e21_V_per_m2": 31.8, "asymmetry": 0.02}}}, "ground_state": {"method": "r²SCAN", "program": "dft", "energy_above_hull_meV_per_atom": 54, "magnetic_order": "none"}, "notes_on_the_results": {"notes": ["By Löwdin's projections, Cu's d orbitals hold 8.61 electrons, and dxy + dx²−y² − (dxz + dyz)/2 − dz² is +0.01, with z along the axis of Vzz. These counts move charge from anions to cations, so they compare only between sites with like neighbours, and to about 0.03 electron. A positive imbalance makes Vzz more positive, but uneven p orbitals, which aren't counted, often outweigh it.", "Where the asymmetry is near 1, Vzz's sign and axis say little."]}, "run_times": {"this_property": ["r²SCAN single point with electric field gradients (12 atoms, 240 k-points): 18 s on 4 vCPUs (Intel Xeon).", "r²SCAN single point (12 atoms, 240 k-points): 24 s on 4 vCPUs (Intel Xeon).", "Together these used 2.8 vCPU-minutes."]}}